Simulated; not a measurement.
{"formula": "Sr2Pd4Sn3Sb", "space_group": "P-4m2", "property": "Bader charges", "method": {"name": "r²SCAN, with Bader's analysis of the density", "program": "our DFT code", "known_error": "In our tests on over 100 crystals, our DFT code's and VASP's mean charges of an element differed by 0.01 e in the median, and by about 0.3 e at most, in perchlorates, where our DFT code's match a calculation with all the electrons."}, "notes": ["Sites are numbered by element in the order of the structure's list, and are given only where an element's atoms differ by 0.05 e or more.", "A Bader charge is not an oxidation state: in a salt it's usually smaller, and in an alloy it also counts how the atoms share the space.", "Our own script averages the atoms' charges, and gives any maximum of the density on a bond between two like atoms of a non-metal or metalloid to those atoms.", "Electrons between the atoms, as in an electride, count as an atom's unless the density has a maximum there.", "The values leave out spin–orbit coupling."], "structure": {"cell": {"a": 4.709, "c": 10.573}, "sites": [["Sr", "2g", 0, 0.5, 0.2464], ["Pd", "1a", 0, 0, 0], ["Pd", "1b", 0.5, 0.5, 0], ["Pd", "2g", 0, 0.5, 0.6291], ["Sn", "1c", 0.5, 0.5, 0.5], ["Sn", "2g", 0, 0.5, 0.8814], ["Sb", "1d", 0, 0, 0.5]], "relaxed_in": "r²SCAN", "starting_structure": "a calculated one from the Alexandria database"}, "values": {"mean_charges_e": {"Sr": 1.44, "Pd": -0.83, "Sn": 0.19, "Sb": -0.13}, "charges_of_unlike_sites_e": {"Pd1": -0.79, "Pd2": -0.78, "Pd3": -0.87}, "mean_basin_volumes_Å3": {"Sr": 19.7, "Pd": 23.9, "Sn": 24.3, "Sb": 26.6}}, "ground_state": {"method": "r²SCAN", "program": "our DFT code", "energy_above_hull_meV_per_atom": 25, "magnetic_order": "none"}, "run_times": {"this_property": ["Our DFT code, r²SCAN single point with Bader charges (10 atoms, 384 k-points): 46 s on 4 vCPUs (AMD EPYC)."]}}